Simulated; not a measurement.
{"formula": "K2AcPuO6", "space_group": "P2_1/c", "property": "relaxed structure and formation energy", "method": {"name": "r²SCAN+U (U = 1 eV on Pu)", "program": "dft", "known_error": "On 18 oxides and halides of Np and Pu in our tests, each left out of the fit of its elements' energies, it missed measured formation enthalpies by 0.04 eV per atom on average, but, partly against estimated enthalpies, it put some halides 0.05 to 0.27 too low."}, "notes": ["A learned potential took the relaxation's first steps, and DFT finished it. No distortion of lower symmetry was looked for, except any that an order of spins or orbitals brings, so the crystal may be unstable against one.", "The values with spin–orbit coupling rest on a further run, with no atom moved and the spins started along c. All the others leave it out.", "The hull is built from a list of measured and predicted phases of these elements, in the same method. Most of those were relaxed by a learned potential and then loosely by DFT, which in a few left the potential's cell as it was.", "The energies of the metals with a U, and of O₂, F₂ and Cl₂, each have a shift that is fitted to measured formation enthalpies.", "The density takes Pu's mass number as 244.", "A label such as O1 counts that element's sites, in the structure's order.", "The formation energy is relative to bcc K, fcc Ac, Pu's fitted energy and O₂'s fitted energy.", "Our list of phases has no other structure of this formula, so none was compared.", "The moments on plutonium are the spins alone, without the orbital moment, which opposes the spin and is usually as large or larger. The real moments on plutonium, and their order, may be quite different, or they may vanish.", "Actinium and plutonium have no stable isotopes, so this crystal is radioactive.", "Its gap is called direct or indirect in the zone of the magnetic cell, which is twice as large as the crystal's primitive cell and folds its bands.", "The formation energy isn't corrected for spin–orbit coupling.", "In our tests on NpO₂ and PuO₂, the gap in r²SCAN+U was 0.9 to 1.4 eV too narrow (against the measured gaps in McCleskey et al., J. Appl. Phys. 113, 013515, 2013).", "With spin–orbit coupling a gap in r²SCAN+U is usually too narrow, so it needn't be nearer the real one than the gap without.", "r²SCAN+U can choose the wrong magnetic order, or give one to a crystal that really has none."], "caution": "Some of these results are doubtful; see the notes after them.", "values": {"formation_energy_eV_per_atom": -2.66, "energy_above_hull_meV_per_atom": 15, "band_gap_eV": 2.18, "gap_is_direct": true, "least_direct_gap_eV": 2.18, "density_g_per_cm3": 6.25, "volume_Å3_per_atom": 17.14, "magnetic_order": "antiferromagnetic", "kind_of_order_is_decided_in_this_method": true, "net_moment_μB_per_formula_unit": 0.0, "band_gap_with_spin_orbit_eV": 1.62, "dimensions_of_bonding": 3, "is_polar": false, "nearest_neighbours_Å": {"Pu–O": 2.01, "Ac–O": 2.46, "K–O": 2.79}, "neighbours": {"K": "12 O at 2.79 to 3.59 Å [distorted KO₁₂ cuboctahedron]", "Ac": "6 O (4 at 2.46 and 2 at 2.47 Å) [AcO₆ octahedron]", "Pu": "6 O at 2.01 Å [PuO₆ octahedron]", "O1": "1 Pu at 2.01 Å, 1 Ac at 2.46 Å and 4 K (2 at 2.79 to 2.96 and 2 at 3.33 to 3.47 Å)", "O2": "1 Pu at 2.01 Å, 1 Ac at 2.46 Å and 3 K (1 at 2.80, 1 at 3.07 and 1 at 3.12 Å)", "O3": "1 Pu at 2.01 Å, 1 Ac at 2.47 Å and 3 K (1 at 2.79 and 2 at 3.09 Å)"}, "shortest_distances_of_other_pairs_Å": {"K–Pu": 3.72, "K–Ac": 3.73}, "lowest_mixture_of_other_formulas": [{"formula": "K2PuO4", "space_group": "I4/mmm", "share_of_atoms": 0.7, "formation_energy_eV_per_atom": -2.456, "structure_is_from": "the Materials Project"}, {"formula": "Ac2O2(O2)", "space_group": "C2/m", "share_of_atoms": 0.3, "formation_energy_eV_per_atom": -3.186, "structure_is_by_analogy": true}], "energy_above_that_mixture_meV_per_atom": 15}, "structure": {"cell": {"a": 6.232, "b": 6.235, "c": 10.784, "beta": 125.13}, "sites": [["K", "4e", 0.2536, 0.0186, 0.7505], ["Ac", "2a", 0, 0, 0], ["Pu", "2d", 0.5, 0, 0.5], ["O", "4e", 0.2185, 0.0113, 0.2764], ["O", "4e", 0.2757, 0.6945, 0.029], ["O", "4e", 0.3392, 0.2447, 0.0308]], "relaxed_in": "r²SCAN+U (U = 1 eV on Pu)", "before_relaxation": {"source": "a calculated one from the Alexandria database", "space_group": "P2_1/c", "cell": {"a": 6.291, "b": 6.298, "c": 10.893, "beta": 125.17}, "sites": [["K", "4e", 0.2524, 0.0142, 0.7502], ["Ac", "2a", 0, 0, 0], ["Pu", "2d", 0.5, 0, 0.5], ["O", "4e", 0.2237, 0.0095, 0.2756], ["O", "4e", 0.2747, 0.6983, 0.0257], ["O", "4e", 0.3314, 0.2477, 0.0276]]}}, "notes_on_the_results": {"notes": ["Through its 6 O, Ac shares corners with 6 Pu. Through its 6 O, Pu shares corners with 6 Ac. That count leaves out K.", "Occupations of the f shells' natural orbitals, out of 1 for each spin, with U = 1 eV on Pu: Pu, majority 0.99, 0.52 × 3, 0.22 × 3 and minority 0.36, 0.35 × 2, 0.19 × 3, 0.00. These 5f orbitals are found without spin–orbit coupling, which would mix them, so the real states are combinations of them.", "The electrons with a U may settle in several states, and this is the lowest that a search found in this cell.", "Its band edges weren't searched for again with spin–orbit coupling, so its gap with that may be too wide."]}, "run_times": {"relaxation_and_ground_state": ["The learned potential PET-OMat, first guess at the structure, which DFT may not use (20 atoms): 10 s on 4 vCPUs (AMD EPYC).", "r²SCAN+U single point, 6 runs (20 atoms): from 26 s (24 k-points, light settings) to 2.9 min (36 k-points, spin-polarised) on 4 vCPUs, summing to 7.2 min.", "r²SCAN+U single point, 13 runs (spin-polarised): from 14 s (20 atoms, 24 k-points, light settings) to 2.5 min (40 atoms, 54 k-points) on 16 vCPUs, summing to 11 min.", "r²SCAN+U search for the lowest filling of the orbitals (20 atoms, 8 k-points, spin-polarised, light settings): 4.1 min on 4 vCPUs (Intel Xeon).", "r²SCAN+U search for the lowest filling of the orbitals (40 atoms, 9 k-points, spin-polarised, light settings): 21 s on 16 vCPUs (AMD EPYC).", "r²SCAN+U relaxation (20 atoms, 36 k-points, spin-polarised, 6 steps): 69 s on 16 vCPUs (AMD EPYC).", "r²SCAN+U single point with band energies, 3 runs (40 atoms, spin-polarised): from 37 s (12 k-points, bands at 12 k-points) to 92 s (54 k-points, bands at 46 k-points) on 16 vCPUs (AMD EPYC), summing to 3.2 min.", "r²SCAN+U+SOC single point with band energies (40 atoms, 12 k-points, bands at 12 k-points): 7.7 min on 16 vCPUs (AMD EPYC).", "Together these used 6.9 vCPU-hours."]}}